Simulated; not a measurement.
{"series": "Interstitial Na at the dislocations of diamond", "what_changes": "the dislocation", "about": "These values are gathered from the members' own records, and the series may have further members that aren't given here. A pair of members is compared in the methods that have both. The methods disagree on it if two put it in opposite orders, each by more than any stated margin, and it's otherwise too close to tell if one is within that margin. Signs are counted likewise. A percentage is null where the mean size is within the margin. Agreement between methods doesn't show that they're right.", "quantities": [{"quantity": "the binding energy at the best place found, with the Fermi level at mid-gap unless a note says otherwise, in eV (positive for attraction)", "methods_and_checks": ["Plane-wave PAW DFT, on periodic arrays of dislocations 1 to 4 nm apart. r²SCAN relaxed the structures, and the other methods are single points. This kind of calculation missed its small check against measurements. In Si, r²SCAN binds neutral O 44% and neutral B 90% more strongly than measured, and neutral Au 53% more weakly, though measurements average over sites. A weaker check of sites, mostly against images of nitride alloys, passed with 9 of 10: in eight cases in GaN, AlN and diamond (four from one experiment) r²SCAN puts the solute on the observed side of the core, as its size alone would, and in GaN it picks the dislocation that gathers more Al, but not the one that gathers more Mg. Binding energies in other hosts, and the charge levels, are unchecked."], "members": [{"member": "30° Shockley partial", "note": "Its charge is +1 at the core and +1 in the perfect crystal.", "r²SCAN": 9.1, "HSE06": 9.17, "dielectric-dependent r²SCAN hybrid": 9.24}, {"member": "90° Shockley partial (double period)", "note": "Its charge is 0 at the core and +1 in the perfect crystal.", "r²SCAN": 7.47, "HSE06": 7.25, "dielectric-dependent r²SCAN hybrid": 7.51}, {"member": "Frank partial of interstitial type", "note": "Its charge is 0 at the core and +1 in the perfect crystal. Its record lists doubts.", "r²SCAN": 13.36, "HSE06": 13.13, "dielectric-dependent r²SCAN hybrid": 13.51}, {"member": "perfect 60° dislocation (glide set)", "note": "Its charge is 0 at the core and +1 in the perfect crystal.", "r²SCAN": 10.6, "HSE06": 10.4, "dielectric-dependent r²SCAN hybrid": 10.67}, {"member": "Lomer edge dislocation", "note": "Its charge is 0 at the core and +1 in the perfect crystal. Its record lists doubts.", "r²SCAN": 10.11, "HSE06": 9.96, "dielectric-dependent r²SCAN hybrid": 10.19}], "agreement": {"margin": 0.03, "all methods": {"on_each_member's_sign": {"agree": 5, "disagree": 0}, "on_each_pair's_order": {"agree": 10, "disagree": 0}}, "HSE06 against r²SCAN": {"on_each_member's_sign": {"agree": 5, "disagree": 0}, "on_each_pair's_order": {"agree": 10, "disagree": 0}, "mean_difference": -0.146, "mean_absolute_difference_as_percent_of_the_mean_size": 1.7, "mean_absolute_difference_in_changes_between_members_as_percent_of_their_mean_size": 5.0}, "dielectric-dependent r²SCAN hybrid against r²SCAN": {"on_each_member's_sign": {"agree": 5, "disagree": 0}, "on_each_pair's_order": {"agree": 10, "disagree": 0}, "mean_difference": 0.096, "mean_absolute_difference_as_percent_of_the_mean_size": 0.9, "mean_absolute_difference_in_changes_between_members_as_percent_of_their_mean_size": 2.2}}}]}